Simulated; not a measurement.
{"formula": "Sc5Ge3", "space_group": "P6_3/mcm", "property": "phonon spectrum", "method": {"name": "harmonic phonons by finite displacements in r²SCAN", "program": "The DFT code for the forces and phonopy 4.13 for the interpolation, with our own scripts for the force constants and sums", "known_error": "In our tests on crystals that r²SCAN makes metals without moments, the entropy at 298 K was typically 2% from the measured one and at worst 13% too low (13 crystals), the highest optical frequency at Γ, without any longitudinal shift, typically 4% and at worst 14% (14), and the zone's boundary wasn't tested."}, "notes": ["The force constants are from frozen waves at 4 distinct wavevectors, on a superlattice that is at least 11 Å across.", "The electrons are smeared by 0.15 eV, which weakens any anomaly that comes from the Fermi surface.", "The sums over the modes are given whether or not the crystal survives to each temperature, and leave out anharmonicity, thermal expansion and the electrons' part.", "The k-points can move a metal's low modes far: in our tests a denser mesh raised one by half in one metal, and made a large imaginary one real in another.", "An instability that the Fermi surface causes between the calculated wavevectors could be missed, as could a weak one to a uniform strain.", "The Debye temperature is that of a Debye spectrum with the same mean frequency, and can lie far from the usual one, which rests on the sound waves.", "The dispersion's lines are in the reciprocal axes of the conventional cell, and run from Γ up to the wave that doubles the primitive cell. A point with * is interpolated, which is least sure for the lowest branches, and can make a real mode imaginary."], "structure": {"cell": {"a": 7.936, "c": 5.902}, "sites": [["Sc", "4d", "1/3", "2/3", 0], ["Sc", "6g", 0.2412, 0, 0.25], ["Ge", "6g", 0.6072, 0, 0.25]], "relaxed_in": "r²SCAN", "starting_structure": "a calculated one from the Materials Project"}, "values": {"has_imaginary_modes": false, "highest_frequency_cm-1": 310, "optical_frequencies_at_gamma_cm-1": [64, 64, 119, 119, 130, 130, 131, 132, 132, 145, 148, 148, 157, 158, 162, 162, 166, 166, 169, 177, 189, 189, 190, 190, 197, 197, 200, 200, 211, 211, 213, 228, 228, 230, 236, 237, 237, 248, 255, 271, 271, 277, 277, 301, 308], "frequencies_at_zone_boundary_cm-1": {"M": [72, 77, 93, 94, 96, 100, 121, 122, 126, 130, 134, 136, 138, 138, 140, 146, 162, 163, 166, 166, 167, 167, 176, 180, 181, 183, 185, 191, 197, 198, 198, 209, 212, 214, 217, 218, 219, 227, 235, 238, 255, 258, 274, 274, 275, 279, 306, 310], "A": [95, 95, 95, 95, 105, 105, 105, 105, 123, 123, 143, 143, 143, 143, 149, 149, 165, 165, 167, 167, 167, 167, 167, 167, 168, 168, 168, 168, 214, 214, 214, 214, 227, 227, 232, 232, 232, 232, 232, 232, 260, 260, 274, 274, 274, 274, 279, 279], "L": [96, 96, 100, 100, 105, 105, 124, 124, 127, 127, 133, 133, 142, 142, 148, 148, 152, 152, 164, 164, 165, 165, 177, 177, 181, 181, 185, 185, 205, 205, 208, 208, 217, 217, 220, 220, 230, 230, 248, 248, 257, 257, 267, 267, 277, 277, 284, 284]}, "dispersion_cm-1": {"(ζ, 0, 0)": {"ζ = 0": [0, 0, 0, 64, 64, 119, 119, 130, 130, 131, 132, 132, 145, 148, 148, 157, 158, 162, 162, 166, 166, 169, 177, 189, 189, 190, 191, 197, 197, 200, 200, 211, 211, 213, 228, 228, 230, 236, 237, 237, 248, 255, 271, 271, 277, 277, 301, 308], "ζ = 1/4*": [45, 50, 69, 80, 80, 112, 119, 127, 127, 133, 134, 137, 139, 140, 145, 147, 157, 163, 166, 166, 169, 170, 176, 180, 190, 190, 190, 193, 197, 200, 202, 210, 215, 216, 217, 219, 223, 231, 234, 240, 252, 258, 271, 273, 277, 278, 303, 309], "ζ = 1/2": [72, 77, 93, 94, 96, 100, 121, 122, 126, 130, 134, 136, 138, 138, 140, 146, 162, 163, 166, 166, 167, 167, 176, 180, 181, 183, 185, 191, 197, 198, 198, 209, 212, 214, 217, 218, 219, 227, 235, 238, 255, 258, 274, 274, 275, 279, 306, 310]}, "(ζ, ζ, 0)": {"ζ = 0": [0, 0, 0, 64, 64, 119, 119, 130, 130, 131, 132, 132, 145, 148, 148, 157, 158, 162, 162, 166, 166, 169, 177, 189, 189, 190, 191, 197, 197, 200, 200, 211, 211, 213, 228, 228, 230, 236, 237, 237, 248, 255, 271, 271, 277, 277, 301, 308], "ζ = 1/3*": [77, 89, 89, 101, 101, 103, 108, 112, 112, 132, 138, 138, 141, 141, 155, 157, 157, 164, 165, 165, 169, 169, 173, 181, 181, 182, 184, 186, 197, 197, 199, 199, 203, 210, 210, 224, 224, 232, 232, 241, 251, 264, 273, 273, 277, 277, 309, 309], "ζ = 1/2": [72, 77, 93, 94, 96, 100, 121, 122, 126, 130, 134, 136, 138, 138, 140, 146, 162, 163, 166, 166, 167, 167, 176, 180, 181, 183, 185, 191, 197, 198, 198, 209, 212, 214, 217, 218, 219, 227, 235, 238, 255, 258, 274, 274, 275, 279, 306, 310]}, "(0, 0, ζ)": {"ζ = 0": [0, 0, 0, 64, 64, 119, 119, 130, 130, 131, 132, 132, 145, 148, 148, 157, 158, 162, 162, 166, 166, 169, 177, 189, 189, 190, 191, 197, 197, 200, 200, 211, 211, 213, 228, 228, 230, 236, 237, 237, 248, 255, 271, 271, 277, 277, 301, 308], "ζ = 1/4*": [53, 53, 74, 80, 80, 116, 116, 123, 123, 134, 134, 135, 141, 152, 152, 158, 159, 159, 160, 163, 163, 168, 171, 178, 178, 181, 187, 187, 207, 209, 209, 213, 213, 222, 229, 229, 229, 236, 236, 238, 249, 257, 272, 272, 276, 276, 289, 300], "ζ = 1/2": [95, 95, 95, 95, 105, 105, 105, 105, 123, 123, 143, 143, 143, 143, 149, 149, 165, 165, 167, 167, 167, 167, 167, 167, 168, 168, 168, 168, 214, 214, 214, 214, 227, 227, 232, 232, 232, 232, 232, 232, 260, 260, 274, 274, 274, 274, 279, 279]}}, "density_of_states": {"bin_width_cm-1": 20, "percent_of_modes": [0, 0, 0, 2, 6, 7, 11, 10, 15, 8, 13, 9, 4, 9, 2, 2]}, "mean_frequency_cm-1": 183, "mean_frequency_by_element_cm-1": {"Sc": 197, "Ge": 159}, "debye_temperature_of_the_mean_frequency_K": 351, "widest_gap_cm-1": 0, "zero_point_energy_meV_per_atom": 34.0, "vibrational_free_energy_meV_per_atom": {"50 K": 34, "100 K": 31, "200 K": 15, "298 K": -11, "600 K": -136, "1000 K": -360}, "vibrational_entropy_J_per_K_mol_atoms": {"50 K": 1.9, "100 K": 8.7, "200 K": 21.4, "298 K": 30.4, "600 K": 47.2, "1000 K": 59.8}, "isochoric_heat_capacity_J_per_K_mol_atoms": {"50 K": 5.2, "100 K": 14.6, "200 K": 21.4, "298 K": 23.3, "600 K": 24.5, "1000 K": 24.8}, "isochoric_specific_heat_at_298_K_J_per_g_K": 0.42, "mean_on_site_force_constant_N_per_m": {"Sc": 112, "Ge": 120}, "rms_displacement_along_one_axis_at_298_K_Å": {"Sc": 0.08, "Ge": 0.078}, "rms_displacement_along_one_axis_at_0_K_Å": {"Sc": 0.046, "Ge": 0.041}, "rms_displacement_by_axis_at_298_K_Å": {"Sc": {"c": 0.083, "perpendicular to c": 0.078}, "Ge": {"c": 0.093, "perpendicular to c": 0.069}}}, "ground_state": {"method": "r²SCAN", "program": "dft", "energy_above_hull_meV_per_atom": 0, "magnetic_order": "none"}, "notes_on_the_results": {"notes": ["The zone's boundary is listed only where a wave doubles the cell. The softest mode there has 59% of its kinetic energy on Ge and 41% on Sc.", "The spectrum has no gap wider than 6 cm⁻¹."]}, "run_times": {"this_property": ["r²SCAN single point (16 atoms, 288 k-points): 20 s on 4 vCPUs (AMD EPYC).", "r²SCAN single point, 24 runs: from 38 s (16 atoms, 288 k-points) to 3.6 min (32 atoms, 144 k-points) on 16 vCPUs, summing to 46 min.", "phonopy, phonon spectrum and thermal properties from given force constants (16 atoms): 1 s on 4 vCPUs (Intel Xeon).", "phonopy, phonon density of states from given force constants (16 atoms): 1 s on 4 vCPUs (Intel Xeon).", "phonopy, phonon dispersion from given force constants (16 atoms): 1 s on 4 vCPUs (Intel Xeon).", "Together these used 12 vCPU-hours."]}}